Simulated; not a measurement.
{"formula": "TiSiTe3", "space_group": "R-3", "property": "electric field gradients and quadrupole couplings", "method": {"name": "r²SCAN+rVV10", "program": "dft", "known_error": "In our tests on 74 crystals, none a known magnet or with a U, 83 quadrupole couplings lay typically 10% from the measured ones, but small ones can be far off, and in four salts with nearly degenerate d orbitals Fe's Mössbauer splittings were mostly 1.6 to 3 times too large."}, "notes": ["The gradients are for atoms at rest. Vzz is the tensor's principal value of largest size. A coupling is the size of eQVzz/h, for the isotope's tabulated quadrupole moment Q (Stone, IAEA, INDC(NDS)-0833, 2021).", "Spin–orbit coupling is left out, which can move the gradients at and beside Te. In our tests it moved some heavy elements' by next to nothing, and Bi's in Bi₂Se₃ by over half.", "The remaining notes are on the crystal's structure and ground state.", "Without a U, the gap in r²SCAN+rVV10 of a compound with moments on an open d shell can be several times too narrow.", "r²SCAN+rVV10 can choose the wrong magnetic order, or give one to a crystal that really has none."], "caution": "The crystal's structure or ground state is in some doubt; see the notes after the results.", "structure": {"cell": {"a": 6.86, "c": 21.079}, "sites": [["Ti", "6c", 0, 0, 0.1662], ["Si", "6c", 0, 0, 0.4458], ["Te", "18f", 0.0011, 0.3542, 0.4147]], "relaxed_in": "r²SCAN+rVV10", "starting_structure": "a calculated one from the Alexandria database"}, "values": {"sites": {"Ti": {"Vzz_1e21_V_per_m2": -3.99, "asymmetry": 0.21, "Vzz_axis": "at 47° to its shortest bond (to Te)", "isotope": "49Ti", "quadrupole_coupling_size_MHz": 23.8, "highest_NQR_line_MHz": 5.09}, "Si": {"Vzz_1e21_V_per_m2": -3.54, "asymmetry": 0.06}, "Te": {"Vzz_1e21_V_per_m2": 37.3, "asymmetry": 0.17}}}, "ground_state": {"method": "r²SCAN+rVV10", "program": "dft", "energy_above_hull_meV_per_atom": 31, "magnetic_order": "antiferromagnetic", "kind_of_order_is_decided_in_this_method": false}, "notes_on_the_results": {"notes": ["The gradients are those of the magnetic state, whose order, uneven filling of the orbitals or slight distortion can give a site a gradient or an asymmetry that the structure's symmetry forbids. Where it makes a site's atoms differ, the largest is given. Vzz runs from +35.8 to +37.3 at Te. An NQR line leaves out the hyperfine field of that order, which would split it.", "The remaining notes are on the crystal's structure and ground state.", "The magnetic order is undecided, since the states that were compared may fill their orbitals differently.", "In its magnetic order, a distortion strains the crystal by up to 0.7% and shifts atoms by up to 0.06 Å, which is averaged out in the structure that is given."]}, "run_times": {"this_property": ["r²SCAN+rVV10 single point with electric field gradients (20 atoms, 72 k-points, spin-polarised): 1.9 min on 16 vCPUs (AMD EPYC)."]}}